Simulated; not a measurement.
{"formula": "SnO2", "space_group": "Pbcn", "property": "Seebeck coefficient against doping and temperature", "of": {"carriers": "holes"}, "method": {"name": "Boltzmann equation at a constant relaxation time, on HSE06's bands with spin–orbit coupling, as our own script fitted them to its levels and r²SCAN's", "program": "The DFT code and BoltzTraP2 26.3.1", "known_error": "In our only tests with gaps over 1 eV in r²SCAN, on three oxides and TiCoSb, whose gaps reach 2.2 eV, it fell short of all 14 measured coefficients, typically by a third."}, "notes": ["BoltzTraP2 interpolated the bands from 89 k-points that symmetry leaves distinct, and misses further points near the edges by about 2 meV.", "Each mass is that of one parabolic band with as many holes and the same conductivity or Seebeck coefficient.", "The values without an axis are for grains of all orientations side by side.", "While one sign of carrier conducts, the coefficient depends on how the relaxation time changes with energy, and not on its length. The second set of values has scattering in proportion to the density of states, which in doped crystals missed measurements by more, nearly always falling short, and sometimes had the wrong sign.", "Doping only moves the Fermi level in the static crystal's bands, which is crude at 10²¹ per cm³. Phonon drag and polarons are left out, and whether the crystal can be so doped or so heated isn't calculated.", "The remaining notes are on the crystal's structure and ground state.", "A real form can lie above another if it is made at high pressure or temperature. DFT can also misrank two forms, as r²SCAN puts rutile above anatase, and hcp Co above bcc.", "The gap of an oxide of Zn, Cd, In or tetravalent Sn in r²SCAN is often half the real one."], "caution": "Some of these results are doubtful; see the notes after them.", "structure": {"cell": {"a": 4.721, "b": 5.758, "c": 15.903}, "sites": [["Sn", "4c", 0, 0.0297, 0.25], ["Sn", "8d", 0.0028, 0.3476, 0.084], ["O", "8d", 0.2082, 0.3745, 0.5294], ["O", "8d", 0.2128, 0.0719, 0.3622], ["O", "8d", 0.2271, 0.3035, 0.1949]], "relaxed_in": "r²SCAN", "starting_structure": "a calculated one from the Materials Project"}, "values": {"net_doping_per_cm3": [1e+18, 1e+19, 1e+20, 1e+21], "seebeck_coefficient_microvolt_per_K": {"300 K": [663, 465, 268, 92], "600 K": [739, 541, 343, 154], "900 K": [786, 588, 390, 196]}, "seebeck_coefficient_with_scattering_by_density_of_states_microvolt_per_K": {"300 K": [630, 432, 236, 61], "600 K": [698, 500, 302, 110], "900 K": [741, 543, 345, 148]}, "seebeck_coefficient_by_axis_microvolt_per_K": {"a": {"300 K": [704, 506, 309, 128], "600 K": [779, 581, 383, 188], "900 K": [818, 619, 421, 224]}, "b": {"300 K": [657, 459, 262, 83], "600 K": [726, 528, 330, 139], "900 K": [771, 573, 375, 181]}, "c": {"300 K": [661, 463, 265, 108], "600 K": [771, 573, 377, 199], "900 K": [823, 625, 427, 234]}}, "conductivity_over_relaxation_time_1e18_per_ohm_m_s": {"300 K": [0.01, 0.1, 1.0, 8.4], "600 K": [0.008, 0.08, 0.78, 6.8], "900 K": [0.0058, 0.058, 0.57, 5.1]}, "conductivity_over_relaxation_time_by_axis_1e18_per_ohm_m_s": {"a": {"300 K": [0.0035, 0.035, 0.36, 4.0], "600 K": [0.0038, 0.038, 0.38, 3.8], "900 K": [0.0032, 0.032, 0.32, 3.1]}, "b": {"300 K": [0.025, 0.25, 2.5, 19], "600 K": [0.018, 0.18, 1.7, 15], "900 K": [0.012, 0.12, 1.2, 10]}, "c": {"300 K": [0.0027, 0.027, 0.27, 2.0], "600 K": [0.0023, 0.023, 0.23, 2.2], "900 K": [0.002, 0.02, 0.2, 1.9]}}, "fermi_level_below_the_valence_band_top_eV": {"300 K": [-0.15, -0.09, -0.02, 0.07], "600 K": [-0.34, -0.22, -0.1, 0.04], "900 K": [-0.57, -0.39, -0.21, -0.01]}, "conductivity_mass_in_electron_masses": {"300 K": [2.7, 2.7, 2.8, 3.3], "600 K": [3.5, 3.5, 3.6, 4.1], "900 K": [4.9, 4.9, 4.9, 5.5]}, "seebeck_mass_in_electron_masses": {"300 K": [3.7, 3.7, 3.6, 3.3], "600 K": [3.4, 3.4, 3.3, 3.2], "900 K": [3.2, 3.2, 3.2, 3.1]}, "highest_power_factor_over_relaxation_time_1e10_W_per_m_K2_s": {"300 K": 9.2, "600 K": 17, "900 K": 20}, "doping_at_that_power_factor_per_cm3": {"300 K": 3e+20, "600 K": 8e+20, "900 K": 1e+21}, "seebeck_coefficient_at_that_power_factor_microvolt_per_K": {"300 K": 170, "600 K": 175, "900 K": 196}, "gap_of_these_bands_eV": 3.02}, "ground_state": {"method": "r²SCAN", "program": "dft", "energy_above_hull_meV_per_atom": 11, "magnetic_order": "none"}, "notes_on_the_results": {"notes": ["The bands are r²SCAN's, corrected by a fit to HSE06's own levels at 36 k-points. Near the edges the fit misses a point that is left out of it by about 8 meV, on average.", "The bands have a gap of 3.02 eV, against a gap of 1.95 eV in r²SCAN with spin–orbit coupling.", "Within 0.3 eV of their top, the valence bands have maxima at Γ (one valley), at the zone-boundary point k = (0, 0, 0.5) (one valley, 0.01 eV lower), at Γ (one valley, 0.12 eV lower) and at the zone-boundary point k = (0.5, 0, 0.5) (one valley, 0.26 eV lower). Here k is in the reciprocal axes of the conventional cell. Near the valence band's top the fit misses one of HSE06's own levels by 34 meV, so a valley there may be only the fit's, and the holes' masses and coefficients may be well off. Valleys with a barrier of under 15 meV between them count as one.", "The highest power factor is sought among the dopings of 10¹⁷ to 10²¹ per cm³ that give the coefficient the carriers' own sign, and leave the Fermi level within 0.5 eV of the gap. At 900 K it is still rising at one of those limits.", "The remaining notes are on the crystal's structure and ground state.", "The crystal lies 11 meV per atom above another structure of this formula, one from the Materials Project in space group P4_2/mnm."]}, "run_times": {"this_property": ["r²SCAN+SOC single point with band energies, 5 runs (36 atoms, 24 k-points): from 23 s (bands at 4 k-points) to 77 s (bands at 50 k-points) on 16 vCPUs (AMD EPYC), summing to 4.1 min.", "Gaussian-process model of a hybrid's correction to the bands, 3 runs: 1 to 2 s each on 4 vCPUs (AMD EPYC), summing to 4 s.", "HSE06+SOC single point with band energies, 5 runs (36 atoms, 12 k-points, bands at 6 k-points, light settings): 2.1 to 2.4 min each on 32 vCPUs (AMD EPYC), summing to 11 min.", "BoltzTraP2, band interpolation and Boltzmann transport (36 atoms, 29 bands, 89 irreducible k-points): 6 s on 4 vCPUs (AMD EPYC).", "BoltzTraP2, band interpolation and search for valleys (36 atoms, 29 bands, 89 irreducible k-points): 2 s on 4 vCPUs (AMD EPYC).", "Together these used 7.0 vCPU-hours."]}}